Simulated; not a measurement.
{"formula": "CsMgScI6", "space_group": "P312", "property": "effective masses", "method": {"name": "r²SCAN+rVV10 without spin–orbit coupling or phonons, as the bare bands' conductivity masses, averaged over each edge's carriers at 300 K", "program": "The DFT code and BoltzTraP2 26.3.1"}, "notes": ["A carrier's mass is the harmonic mean over directions.", "The distance to the next band is the least at one k-point, among the states within 0.1 eV of the edge.", "A density-of-states mass gives the effective density of states at 300 K, and can lie under the conductivity mass where a band isn't parabolic.", "Spin–orbit coupling on its heavy atoms can change the masses markedly.", "Spin–orbit coupling splits a degenerate valence top, and can make the holes' density-of-states mass lighter.", "Values are capped at 50 mₑ. A heavier mass is only rough, and the interpolation's noise can make it far too light.", "The remaining notes are on the crystal's structure and ground state.", "The gap of a halide in r²SCAN+rVV10 is typically 25 to 35% too narrow, by our tests.", "With spin–orbit coupling a gap in r²SCAN+rVV10 is usually too narrow, so it needn't be nearer the real one than the gap without."], "caution": "Some of these results are doubtful; see the notes after them.", "structure": {"cell": {"a": 7.42, "c": 8.654}, "sites": [["Cs", "1a", 0, 0, 0], ["Mg", "1d", "1/3", "2/3", 0.5], ["Sc", "1f", "2/3", "1/3", 0.5], ["I", "6l", 0.3633, 0.0025, 0.3075]], "relaxed_in": "r²SCAN+rVV10", "starting_structure": "a calculated one from the Alexandria database"}, "values": {"electron_mass_mₑ": 8.1, "electron_masses_by_direction_mₑ": {"in the ab plane": 6.0, "along c": 28}, "electron_density_of_states_mass_mₑ": 5.7, "effective_density_of_conduction_states_at_300_K_per_cm3": 3.4e+20, "conduction_bottom_at": "Γ", "distance_to_the_next_conduction_band_eV": 0.08, "hole_mass_mₑ": 2.0, "hole_masses_by_direction_mₑ": {"in the ab plane": 1.3, "along c": "over 50"}, "hole_density_of_states_mass_mₑ": 4.6, "effective_density_of_valence_states_at_300_K_per_cm3": 2.5e+20, "valence_top_at": "Γ", "distance_to_the_next_valence_band_eV": 0.0}, "ground_state": {"method": "r²SCAN+rVV10", "program": "dft", "energy_above_hull_meV_per_atom": 59, "magnetic_order": "none"}, "notes_on_the_results": {"notes": ["Holes, whose edge lies at Γ: 1.34 mₑ in the ab plane and 87 along c, with a harmonic mean of 2.00. Their density-of-states mass, with all bands and valleys, is 4.59 mₑ. Two bands meet at the edge, to within 5 meV."], "on_the_method": {"known_error": "We have no test on bands as narrow as its electrons', whose masses depend strongly on the functional, and whose real carriers often hop as small polarons, while in our tests the holes' masses of nine semiconductors were 13% off HSE06's."}}, "run_times": {"this_property": ["r²SCAN+rVV10 single point with band energies, 2 runs (9 atoms, 3×3×3 k-mesh): 12 s (bands at 1 k-point) and 30 s (bands at 24 k-points) on 4 vCPUs (Intel Xeon).", "r²SCAN+rVV10 single point with band energies, 5 runs (9 atoms, 3×3×3 k-mesh): from 14 s (bands at 50 k-points) to 38 s (bands at 320 k-points) on 16 vCPUs (Intel Xeon), summing to 2.6 min.", "BoltzTraP2, band interpolation and Boltzmann transport (9 atoms, 8 bands, 331 irreducible k-points): 11 s on 4 vCPUs (Intel Xeon).", "Together these used 45 vCPU-minutes."]}}